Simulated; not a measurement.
{"fragment": "CHCHCO", "formula": "C3H2O", "face": "Ir(100)", "about": "Part of a network of reactions for the thermal atomic layer deposition of Ir on itself. The slab was cut from the crystal at rev-vdW-DF2's lattice (a = 3.859 Å), and is 7.7 Å thick, with its lowest 60% of atoms held. In rev-vdW-DF2 its surface energy is 22% above that of the lowest face that was tried, (111). In rev-vdW-DF2's tests of this slab with Cl, CO and an adatom, a finer k-mesh than the energies' moved an energy of adsorption by up to 0.009 eV (0.5%), a wider cell (where the site was the same) by 0.02 eV (0.9%), and more held layers by 0.06 eV (3.3%), where the percentages are of those energies' mean size. This face is as it was cut. A real clean Ir(100) takes on a denser, nearly hexagonal top layer, which many adsorbates undo, and which wasn't calculated.", "method": "Plane-wave PAW DFT. rev-vdW-DF2 made the structures and vibrations, from starts that learned potentials proposed, and r²SCAN+rVV10, optB88-vdW and RPBE are single points on those structures. optB88-vdW is close kin to rev-vdW-DF2, so their agreement shows little, and RPBE has no dispersion, so it binds large fragments too weakly. A star marks what is adsorbed. Each fragment is alone in its cell on a clean face, where a film that grows is crowded and rough. Energies are electronic, with no zero-point energy unless they say so. The slab is Ir80, with its lowest 48 atoms held, in a cell of 1.19 nm² by 25 Å, with a dipole correction. Its k-mesh is 2×2 shifted for structures and 3×3 shifted for energies, which are extrapolated from a Gaussian smearing of 0.2 eV. Each energy had a search for lower electronic states. rev-vdW-DF2's also tested for a magnet, and the other methods have spin only where it found one. Free molecules and solids were relaxed in rev-vdW-DF2 too, in cells and meshes of their own, and each method has one cutoff for them and the slab. Atoms count as bonded within 1.22 times the sum of their covalent radii plus 0.1 Å, and hollows of different stacking aren't told apart. Wavenumbers are with the slab held still, so by the reduced mass the stretch of a bond to one of its atoms is too low, by up to about half where that atom is much the lighter.", "search": "The learned potential PET-MAD relaxed 112 starts, which were made by docking it at random sites. It then tried 64 changes to the lowest. Another learned potential relaxed 144 more starts. DFT relaxed 5 of the proposed structures.", "known_errors": ["Against 9 binding energies of H, O and small molecules on Ru, Rh and Ir, derived from measurements, the mean absolute error was 0.33 eV (29% of the mean size) in rev-vdW-DF2, 0.49 (43%) in r²SCAN+rVV10, 0.33 (29%) in optB88-vdW and 0.29 (25%) in RPBE. In rev-vdW-DF2, all of them were too strong. RPBE's error is mostly that of NH₃ and two alkanes, which it binds too weakly or not at all. In rev-vdW-DF2, 7 differences between them of over 0.2 eV (0.61 on average) were 25% off, and 100% had the right sign. So rev-vdW-DF2 missed our pass mark (0.2 eV and 25%, with differences under 50% off and 85% right in sign). Trends between faces are barely tested. No measured case had a halogen, a precursor or a large ligand, or was on Mo or a compound.", "A random 75 early fragments were searched again, about three times as hard and from another seed. In rev-vdW-DF2 that found a state over 0.1 eV lower (3% of a mean formation energy) in 6 of them, by at most 0.8 eV. The larger ones among them had had about 50 to 65 starts on PET-MAD, where later ones have 112."], "first_starts_that_became_something_else_on_PET-MAD": {"CCHCO* + H*": 2, "CHCCO* + H*": 2, "C2H2* + CO*": 2, "cyclo[C(O)CHCH]*": 2, "others": 1}, "formation_energy_eV": {"reaction": "3 CH4(g) + H2O(g) → CHCHCO* + 6 H2(g)", "rev-vdW-DF2": 2.79, "r²SCAN+rVV10": 3.06, "optB88-vdW": 2.84, "RPBE": 4.05, "range": "1.26 eV, 40% of their mean size (0.27 eV without RPBE)", "signs": "agree"}, "in_rev-vdW-DF2": {"bonded": "C to 2 Ir (×3)", "bonds_to_the_slab_Å": {"C1–Ir(s)": [2.04, 2.09], "C3–Ir(s)": [2.37, 2.41], "C5–Ir(s)": [2.07, 2.33]}, "own_bonds_Å": {"C1–H2": 1.1, "C1–C3": 1.46, "C3–H4": 1.1, "C3–C5": 1.53, "C5–O6": 1.22}, "bader_charge_e": -0.47, "bader_charges_e": {"C1": -0.24, "H2": 0.09, "C3": -0.14, "H4": 0.08, "C5": 0.77, "O6": -1.03}, "work_function_eV": {"clean": 5.81, "with_it": 5.72}, "d_band_centre_of_the_bonded_atoms_when_clean_eV": -2.02, "largest_move_of_a_slab_atom_Å": 0.11, "wavenumbers_cm-1": "86 121 175 257 366 371 517 527 584 761 790 921 1043 1110 1225 1581 3019 3035", "poses_and_their_eV_above_it_on_the_structures_mesh": [["C to 2 Ir (×3)", 0.0], ["C to 2 Ir; C to 1 Ir (×2)", 0.0], ["C to 2 Ir (×2); C to 1 Ir; O to 1 Ir", 0.05], ["C to 2 Ir (×2); C to 1 Ir; O to 2 Ir", 0.05], ["C to 2 Ir (×2); C to 1 Ir", 0.07]], "structure_Å": "C1 0.00 0.00 1.59; H2 0.76 0.01 2.38; C3 -1.25 -0.70 1.87; H4 -1.28 -1.40 2.71; C5 -2.50 0.16 1.76; O6 -3.29 0.28 2.68; Ir(s) 0.11 1.36 0.07; Ir(s) 0.13 -1.45 0.09; Ir(s) -2.67 -1.42 0.06; Ir(s) -2.63 1.32 0.04"}, "run_times": ["a search for a fragment's poses with the learned potential PET-MAD (86 atoms): 447 s on 16 vCPUs (AMD EPYC).", "relaxations with a learned potential, and not DFT (86 atoms): 15 s on one shared H100.", "rev-vdW-DF2 relaxation of a slab, 6 runs (80 to 86 atoms): 58 to 223 s each on 16 vCPUs (AMD EPYC, Intel Xeon).", "rev-vdW-DF2 single point on a slab, with a search for lower electronic states, 4 runs (80 to 86 atoms): 29 to 641 s each on 16 vCPUs (AMD EPYC).", "r²SCAN+rVV10 single point on a slab, with a search for lower electronic states, 2 runs (80 to 86 atoms): 193 to 230 s each on 16 vCPUs (AMD EPYC).", "optB88-vdW single point on a slab, with a search for lower electronic states, 2 runs (80 to 86 atoms): 49 to 145 s each on 16 vCPUs (AMD EPYC, Intel Xeon).", "RPBE single point on a slab, with a search for lower electronic states, 2 runs (80 to 86 atoms): 56 to 89 s each on 16 vCPUs (AMD EPYC).", "rev-vdW-DF2 force constants of an adsorbate by finite differences in the DFT code (86 atoms): 1,068 s on 16 vCPUs (Intel Xeon)."]}